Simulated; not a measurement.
{"formula": "C17H10BrNO4", "space_group": "P2_1", "property": "orbital make-up of the electronic states", "method": {"name": "r²SCAN+rVV10, with Löwdin's projections of the states", "program": "our DFT code", "known_error": "In our tests on 61 crystals, our DFT code and VASP agreed within 0.05 eV on a centre and 1 point on a share nine times in ten, but another choice of orbitals often changes a share by 10 to 60% of itself, and typically moves a centre by 0.1 eV, or by 0.3 for an early metal's d and 0.7 for a metal's p."}, "notes": ["Our DFT code projects the states on free atoms' orbitals, made orthogonal by Löwdin's method, and our own script averages over energy, so counts and shares are approximate.", "A shell's centre is the mean energy of the middle 80% of its filled states, over all its element's atoms, and its marks are the means around their 10% and 90% points. Its count includes its share of the bonds, so a formally empty shell has one too.", "What a shell has below the lowest energy that is counted, as in the 2s bands of N, O and F, is left out, so its count can be short.", "Energies are from the valence-band top, and states are counted down to −12 eV. A shell may have gaps between its marks, so its centre is a mean and needn't be a level. Weight in a distant band can pull a mark far out, and the centre too.", "The shares of the highest filled and the lowest empty state are means over any states that are degenerate with them. Those within 0.3 eV can differ, since a flatter band nearby can outweigh that state.", "The rest of the states lies in shells that aren't named, such as most elements' outer s, or in no orbital, as between the atoms.", "These states are calculated without spin–orbit coupling, which would split Br 4p.", "The remaining notes are on the crystal's structure and ground state.", "In a crystal of molecules, the gap in r²SCAN+rVV10 was typically 35 to 45% narrower than by G₀W₀ in our tests."], "values": {"filled_shells": {"C 2p": {"electrons_per_atom": 2.7, "centre_eV": -4.68, "lower_mark_eV": -9.3, "upper_mark_eV": -0.9}, "H 1s": {"electrons_per_atom": 0.7, "centre_eV": -5.66, "lower_mark_eV": -9.6, "upper_mark_eV": -2.9}, "O 2p": {"electrons_per_atom": 4.4, "centre_eV": -3.55, "lower_mark_eV": -8.0, "upper_mark_eV": -0.7}, "N 2p": {"electrons_per_atom": 1.8, "centre_eV": -7.93, "lower_mark_eV": -9.1, "upper_mark_eV": -6.3}, "Br 4p": {"electrons_per_atom": 5.0, "centre_eV": -2.05, "lower_mark_eV": -5.1, "upper_mark_eV": -0.6}}, "shares_within_0.3_eV_of_the_valence_band_top_percent": {"C 2p": 48, "O 2p": 37, "Br 4p": 12, "H 1s": 1, "the rest": 2}, "shares_within_0.3_eV_of_the_conduction_band_bottom_percent": {"C 2p": 39, "O 2p": 39, "N 2p": 18, "H 1s": 1, "the rest": 3}, "shares_of_the_highest_filled_state_percent": {"C 2p": 68, "Br 4p": 21, "O 2p": 9, "H 1s": 1, "the rest": 1}, "shares_of_the_lowest_empty_state_percent": {"O 2p": 43, "C 2p": 27, "N 2p": 25, "H 1s": 1, "the rest": 3}}, "structure": {"cell": {"a": 9.054, "b": 5.403, "c": 14.563, "beta": 93.31}, "sites": [["C", "2a", 0.0142, 0, 0.3313], ["C", "2a", 0.0502, 0.4406, 0.428], ["C", "2a", 0.0846, 0.8864, 0.618], ["C", "2a", 0.1036, 0.6669, 0.6676], ["C", "2a", 0.1358, 0.0306, 0.0156], ["C", "2a", 0.1491, 0.0507, 0.3776], ["C", "2a", 0.1473, 0.9506, 0.1065], ["C", "2a", 0.1656, 0.2729, 0.4245], ["C", "2a", 0.2081, 0.9323, 0.8511], ["C", "2a", 0.2026, 0.8878, 0.9506], ["C", "2a", 0.2233, 0.7328, 0.1314], ["C", "2a", 0.2432, 0.5984, 0.7193], ["C", "2a", 0.2795, 0.671, 0.9754], ["C", "2a", 0.2921, 0.7205, 0.8135], ["C", "2a", 0.2908, 0.5909, 0.066], ["C", "2a", 0.3423, 0.5593, 0.8936], ["C", "2a", 0.3762, 0.7517, 0.7279], ["H", "2a", -0.0008, 0.8279, 0.2938], ["H", "2a", 0.0645, 0.6107, 0.4665], ["H", "2a", 0.0774, 0.1989, 0.9956], ["H", "2a", 0.0984, 0.0592, 0.1594], ["H", "2a", 0.1745, 1.0178, 0.6143], ["H", "2a", 0.2397, 0.9202, 0.3763], ["H", "2a", 0.2321, 0.676, 0.2028], ["H", "2a", 0.2655, 0.4012, 0.7237], ["H", "2a", 0.3519, 0.4248, 0.0855], ["H", "2a", 0.384, 0.9384, 0.7012], ["O", "2a", 0.1535, 0.1044, 0.8074], ["O", "2a", 0.3718, 0.2478, 0.2412], ["O", "2a", 0.419, 0.3758, 0.8906], ["O", "2a", 0.4704, 0.9159, 0.3016], ["N", "2a", 0.4771, 0.1259, 0.2717], ["Br", "2a", 0.3499, 0.3505, 0.4873]], "relaxed_in": "r²SCAN+rVV10", "starting_structure": "a measured one from the Crystallography Open Database"}, "ground_state": {"method": "r²SCAN+rVV10", "program": "our DFT code", "energy_above_hull_meV_per_atom": 397, "magnetic_order": "none"}, "notes_on_the_results": {"notes": ["The remaining notes are on the crystal's structure and ground state.", "Its volume ends 5% smaller than in the measured structure from which it began. The calculation leaves out thermal and zero-point expansion."]}, "run_times": {"this_property": ["Our DFT code, r²SCAN+rVV10 single point with density of states (66 atoms, 45 k-points, 240-point k-mesh for the density of states): 3.5 min on 16 vCPUs (AMD EPYC)."]}}